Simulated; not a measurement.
{"title": "The resistivity that dilute P adds to ZrSi2", "method": "Plane-wave PAW DFT in our DFT code, at 570 eV with a Fermi–Dirac smearing of 0.1 eV. In a small cell of 72 sites, r²SCAN relaxed each defect from one or more shaken starts with no symmetry, and the lowest end was searched for lower electronic and magnetic states in each functional but LAK, which is run without spin, and only where r²SCAN finds no moment. A moment that gains under 0.01 eV is dropped. That form, and up to two within 0.2 eV of it, were then relaxed with their symmetry held in a large cell of 216 sites at the crystal's own lattice, which chose between them. The resistivity is that of a lone defect in the infinite metal, to all orders in the large cell's self-consistent potential (on 3×3×3 k-points), and is averaged over its equivalent sites and orientations. One at.% is one defect for each 100 of the crystal's atoms. At the Zr site, a separate search in that small cell began with the guest in holes beside the empty site, or in the place of an unlike neighbour that had moved onto it. A few of its lowest new ends were further starts, and were ranked in the large cell too. One is taken if it's lower by about 0.02 eV or more. At the Zr site, that search had one more start, which was modelled on the lowest form of a wider search of ours, in which learned potentials proposed forms and VASP relaxed them. At the Zr site, a lower form of another sort, with the guest well off that site or a host atom off its own, is given separately, as a pair. Its gain is from the final runs, while the energies of the next lowest ends are the relaxations', so the two can differ. PBEsol, RPBE and LAK take the same structure, scaled to their own volume of the crystal. It's the cold, dilute limit, with no phonons, clusters or Kondo effect, and with no spin–orbit coupling unless that is named.", "our tests": "In our r²SCAN tests on about ten symmetric defects in six good metals, a denser mesh or a smearing of 0.04 eV changed the resistivity by at most 2%, and a cell of half the size by at most 4% (or 5% for one very weak scatterer). On 28 impurities' places, about twice as many fresh starts of the same kinds found nothing lower by more than about 0.01 eV, but other kinds of start often did. The functionals' spread is no bound on the error. Every guest between the sites also had a separate search, which began with it in a host atom's place. That found a lower form for about one in twelve, all in compounds, and their records give that form or tell of it. About half of all the guests between the sites also had a wider search in VASP, which led to a form lower than ours for about 4% of them, so some of the rest probably have one too. Where H, B, C, N, O, F, P, S, Cl or Ar stands for a host atom, it was also searched from farther off that site. That found a lower form or pair at about one site in five, as their records say. Other guests had that search only in a few roomy hosts. About 600 of the searched sites also had a wider search in VASP, which led to a still lower form or pair at about 4% of them, so some of the rest probably have one too.", "lab check": "This method passed its lab check on elemental metals. The main method differed from the measured residual resistivities of 67 solutes and vacancies, in 12 elemental metals, by 30% on average, where our limit for passing is 35%. The 6 vacancies were off by a factor of 1.6 on average (5 too high), and the 12 solutes in cobalt by a factor of 1.6 on average (11 too low). The worst was a magnetic solute, too low by a factor of 4.9 in r²SCAN, but within a quarter in three other functionals. The main method differed from 6 less certain values, among them Ru's only two, by a factor of 2.3 on average. We found no measurement for Rh, Ir or a compound.", "host": {"formula": "ZrSi2", "structure": "C49", "space group": "Cmcm (63)", "a, b and c in r²SCAN, Å": [3.689, 14.871, 3.665]}, "defects": [{"defect": "P begun between the sites, with a host atom displaced", "the added resistivity in the dilute limit, in µΩ·cm per at.%, as a mean over directions": {"r²SCAN": 63.0, "PBEsol": 55.8, "RPBE": 65.8, "LAK": 69.4}, "the methods' range, as % of their mean": 21, "that resistivity along each axis, in r²SCAN": {"a": 35.7, "b": 127.0, "c": 26.7}, "that resistivity from the small cell, in r²SCAN": {"relaxed": 65.4}, "the relaxed defect, in r²SCAN": {"nearest atoms' distances from it, Å (and those of their sites in the perfect crystal)": ["1 Si at 2.35 (0.38)", "2 Si at 2.42 (2.34)", "1 Zr at 2.63 (2.59)", "2 Zr at 2.81 (2.85)"], "largest move of a host atom, Å": 1.99, "swelling of the crystal at a fixed number of sites, Å³, from the stress": 15.7, "Bader charge, e": -1.33, "host atoms' median Bader charges, e": {"Zr": 1.43}}, "search": {"starts": 4, "of which ended in this form": 2, "next lowest ends, in r²SCAN": [{"eV higher, in the large cell": 0.07, "nearest atoms": {"Si": 3, "Zr": 3}, "shortest distance, Å": 2.31}, {"eV higher, in the small cell": 1.16, "nearest atoms": {"Si": 5}, "shortest distance, Å": 2.13}]}, "doubts": ["Some of these results are doubtful; see the notes after them."], "notes_on_the_results": {"doubts": ["A host atom has moved 1.99 Å from its site, so the name says only how the defect began, and the method is less reliable for it."]}}, {"defect": "P bound to a vacancy on the Zr site", "the added resistivity in the dilute limit, in µΩ·cm per at.%, as a mean over directions": {"r²SCAN": 31.7, "PBEsol": 29.6, "RPBE": 31.6, "LAK": 34.1}, "the methods' range, as % of their mean": 14, "that resistivity along each axis, in r²SCAN": {"a": 21.9, "b": 53.5, "c": 19.7}, "that resistivity from the small cell, in r²SCAN": {"relaxed": 29.7, "with the host's atoms left on their sites": 37.2}, "the relaxed defect, in r²SCAN": {"nearest atoms' distances from it, Å (and those of their sites in the perfect crystal)": ["2 Si at 2.36 (2.24)", "2 Si at 2.37 (2.25)"], "largest move of a host atom, Å": 0.12, "distance from the site's middle, Å": 0.85, "swelling of the crystal at a fixed number of sites, Å³, from the stress": 4.0, "Bader charge, e": -1.2, "host atoms' median Bader charges, e": {"Zr": 1.44}}, "search": {"starts": 3, "of which ended in this form": 2, "next lowest ends, in r²SCAN": [{"eV higher, in the large cell": -0.01, "nearest atoms": {"Si": 5}, "shortest distance, Å": 2.22}]}, "doubts": ["Some of these results are doubtful; see the notes after them."], "notes_on_the_results": {"doubts": ["In r²SCAN it's only metastable, since the same atoms are 0.11 eV lower as a pair: P on one of Si's sites, near Si on the Zr site.", "Another form lies within 0.04 eV, and may be the real one."]}}, {"defect": "P on the Si site 4c (number 1)", "the added resistivity in the dilute limit, in µΩ·cm per at.%, as a mean over directions": {"r²SCAN": 3.56, "PBEsol": 3.19, "RPBE": 3.47, "LAK": 3.97}, "the methods' range, as % of their mean": 22, "that resistivity along each axis, in r²SCAN": {"a": 3.06, "b": 5.49, "c": 2.13}, "that resistivity from the small cell, in r²SCAN": {"relaxed": 3.92, "with the host's atoms left on their sites": 3.55}, "the relaxed defect, in r²SCAN": {"nearest atoms' distances from it, Å (and those of their sites in the perfect crystal)": ["2 Si at 2.40 (2.35)", "4 Zr at 2.71 (2.74)", "2 Zr at 2.93 (2.93)"], "largest move of a host atom, Å": 0.06, "distance from the site's middle, Å": 0.07, "swelling of the crystal at a fixed number of sites, Å³, from the stress": -1.6, "Bader charge, e": -1.48, "host atoms' median Bader charges, e": {"Zr": 1.44}}, "search": {"starts": 2, "of which ended in this form": 2}}, {"defect": "P on the Si site 4c (number 2)", "the added resistivity in the dilute limit, in µΩ·cm per at.%, as a mean over directions": {"r²SCAN": 6.6, "PBEsol": 5.39, "RPBE": 6.49, "LAK": 7.94}, "the methods' range, as % of their mean": 39, "that resistivity along each axis, in r²SCAN": {"a": 3.37, "b": 14.7, "c": 1.77}, "that resistivity from the small cell, in r²SCAN": {"relaxed": 6.52, "with the host's atoms left on their sites": 6.14}, "the relaxed defect, in r²SCAN": {"nearest atoms' distances from it, Å (and those of their sites in the perfect crystal)": ["4 Si at 2.64 (2.60)", "2 Zr at 2.78 (2.82)", "2 Zr at 2.79 (2.82)"], "largest move of a host atom, Å": 0.04, "swelling of the crystal at a fixed number of sites, Å³, from the stress": 0.1, "Bader charge, e": -1.06, "host atoms' median Bader charges, e": {"Zr": 1.44}}, "search": {"starts": 2, "of which ended in this form": 2}}], "lower pairs": [{"defect": "P on one of Si's sites, near Si on the Zr site", "the added resistivity in the dilute limit, in µΩ·cm per at.%, as a mean over directions": {"r²SCAN": 16.4, "PBEsol": 16.2, "RPBE": 16.4, "LAK": 16.5}, "the methods' range, as % of their mean": 2, "its energy less that of P bound to a vacancy on the Zr site, which has the same atoms, eV": {"r²SCAN": -0.11, "PBEsol": -0.25, "RPBE": -0.13}, "that resistivity along each axis, in r²SCAN": {"a": 11.6, "b": 26.6, "c": 11.0}, "that resistivity from the small cell, in r²SCAN": {"relaxed": 16.2}, "the relaxed defect, in r²SCAN": {"nearest atoms' distances from it, Å (and those of their sites in the perfect crystal)": ["2 Si at 2.34 (2.37)", "2 Zr at 2.71 (2.72)", "2 Zr at 2.72 (2.74)"], "largest move of a host atom, Å": 3.39, "distance from the site's middle, Å": 2.96, "its distance from the nearest site, which is Si's, Å": 0.03, "host atoms that moved over 1 Å": ["Si by 3.39 Å, to 0.61 Å from the nearest site, which is Zr's"], "swelling of the crystal at a fixed number of sites, Å³, from the stress": -0.5, "Bader charge, e": -1.52, "host atoms' median Bader charges, e": {"Zr": 1.44}}, "search": {"starts": 3, "of which ended in this form": 1, "next lowest ends, in r²SCAN": [{"eV higher, in the large cell": 0.1, "nearest atoms": {"Si": 4}, "shortest distance, Å": 2.36}]}}], "where it sits": {"about": "Each place's energy over the lowest one's, in eV, with any host atom that it replaces returned to the crystal. Vibrations are left out, and this doesn't say how much dissolves. Those of the lower pairs that have a displaced host atom are left out of all this, and can be the lowest near a bound. The energies depend on the host's chemical potentials, and are given at the two outer bounds, where one of its own point defects costs nothing. A compound that forms a second phase first can stop an eV or more short of either. A functional is left out if those defects lack it, or if in it they would form by themselves. A place that is lowest at both bounds is lowest at any composition, and otherwise these don't settle it.", "at the bound that is rich in Zr": {"begun between the sites, with a host atom displaced": {"r²SCAN": 3.85, "PBEsol": 4.13, "RPBE": 3.69}, "bound to a vacancy on the Zr site": {"r²SCAN": 4.72, "PBEsol": 5.44, "RPBE": 4.42}, "on the Si site 4c (number 1)": {"r²SCAN": 0.0, "PBEsol": 0.0, "RPBE": 0.0}, "on the Si site 4c (number 2)": {"r²SCAN": 0.03, "PBEsol": 0.09, "RPBE": 0.03}}, "at the bound that is rich in Si": {"begun between the sites, with a host atom displaced": {"r²SCAN": 2.28, "PBEsol": 2.34, "RPBE": 2.23}, "bound to a vacancy on the Zr site": {"r²SCAN": 0.03, "PBEsol": 0.0, "RPBE": 0.0}, "on the Si site 4c (number 1)": {"r²SCAN": 0.0, "PBEsol": 0.03, "RPBE": 0.01}, "on the Si site 4c (number 2)": {"r²SCAN": 0.03, "PBEsol": 0.13, "RPBE": 0.04}}, "halfway between those": {"begun between the sites, with a host atom displaced": {"r²SCAN": 3.06, "PBEsol": 3.22, "RPBE": 2.96}, "bound to a vacancy on the Zr site": {"r²SCAN": 2.38, "PBEsol": 2.7, "RPBE": 2.21}, "on the Si site 4c (number 1)": {"r²SCAN": 0.0, "PBEsol": 0.0, "RPBE": 0.0}, "on the Si site 4c (number 2)": {"r²SCAN": 0.03, "PBEsol": 0.09, "RPBE": 0.03}}}, "series": ["The resistivity of P between the sites in conductors for wiring", "The resistivity of foreign atoms between the sites of ZrSi2", "The resistivity of P in place of an atom in conductors for wiring", "The resistivity of foreign atoms on the Zr site of ZrSi2", "The resistivity of foreign atoms on the Si site 4c (number 1) of ZrSi2", "The resistivity of foreign atoms on the Si site 4c (number 2) of ZrSi2", "The resistivity of P paired with a vacancy or a displaced atom in conductors for wiring"], "structures, in r²SCAN": {"crystal": {"primitive vectors, Å": [[0.0, 0.0, -3.6654], [-3.6887, 0.0, 0.0], [-1.8443, 7.4354, 0.0]], "atoms, Å": ["Zr -3.6887 1.575 -0.9164", "Zr -1.8443 5.8604 -2.7491", "Si -1.8443 0.7683 -2.7491", "Si -3.6887 6.6671 -0.9164", "Si -1.8443 3.7137 -0.9164", "Si -3.6887 3.7217 -2.7491"], "supercell, in primitive vectors": [[-3, 3, 0], [3, 3, 0], [-3, 1, -2]]}, "P begun between the sites, with a host atom displaced": {"place in the crystal, Å": [-2.228, 3.713, -0.916], "nearest atoms, from there": ["P 0 0 0", "Si 2.211 0.782 0", "Si -1.543 0.004 -1.863", "Si -1.543 0.004 1.863", "Zr -1.509 -2.16 0", "Zr 0.374 2.114 -1.812", "Zr 0.374 2.114 1.812", "Zr 2.223 -1.998 0", "Si 2.255 -0.024 -2.157", "Si 2.255 -0.024 2.157", "Si -1.486 2.977 0", "Si -3.364 -0.006 0", "Si 0.389 -2.95 -1.833", "Si 0.389 -2.95 1.833", "Si 0.337 -0.002 -3.694", "Si 0.337 -0.002 3.694", "Si 2.222 3.151 0", "Zr -3.321 2.147 1.834", "Zr -3.321 2.147 -1.834", "Si 4.416 -0.012 0", "Si 0.39 -4.463 0", "Zr -1.471 -2.138 -3.661", "Zr -1.471 -2.138 3.661", "Si -3.322 -2.963 1.833", "Si -3.322 -2.963 -1.833", "Zr 2.225 -2.172 -3.706", "Zr 2.225 -2.172 3.706"]}, "P bound to a vacancy on the Zr site": {"place in the crystal, Å": [-3.689, 1.575, -0.916], "nearest atoms, from there": ["P 0 0.852 0", "Si -1.756 -0.794 1.792", "Si 1.756 -0.794 -1.792", "Si -1.756 -0.794 -1.792", "Si 1.756 -0.794 1.792", "Si 0 2.208 -1.932", "Si 0 2.208 1.932", "Si 1.94 2.206 0", "Si -1.94 2.206 0", "Si 1.826 -2.313 0", "Si -1.826 -2.313 0", "Zr 0 -3.155 -1.844", "Zr 0 -3.155 1.844", "Zr 0 0.005 -3.691", "Zr 0 0.005 3.691", "Zr -3.692 -0.004 0", "Zr 3.692 -0.004 0", "Si 1.864 2.134 -3.682", "Si -1.864 2.134 3.682", "Si -1.864 2.134 -3.682", "Si 1.864 2.134 3.682", "Si -3.7 2.138 1.852", "Si -3.7 2.138 -1.852", "Si 3.7 2.138 -1.852", "Si 3.7 2.138 1.852"]}, "P on the Si site 4c (number 1)": {"place in the crystal, Å": [-1.844, 0.768, -2.749], "nearest atoms, from there": ["P 0 -0.066 0", "Si 0 -1.597 1.843", "Si 0 -1.597 -1.843", "Zr 1.82 0.807 -1.804", "Zr -1.82 0.807 -1.804", "Zr -1.82 0.807 1.804", "Zr 1.82 0.807 1.804", "Zr 1.838 -2.344 0", "Zr -1.838 -2.344 0", "Si 0 2.96 -1.828", "Si 0 2.96 1.828", "Si -1.838 2.969 0", "Si 1.838 2.969 0", "Si 0 -0.009 -3.654", "Si 0 -0.009 3.654", "Si -3.693 0.003 0", "Si 3.693 0.003 0", "Si 3.69 -1.535 1.83", "Si -3.69 -1.535 1.83", "Si 3.69 -1.535 -1.83", "Si -3.69 -1.535 -1.83", "Si 0 -4.485 0", "Zr 1.849 -2.345 3.664", "Zr 1.849 -2.345 -3.664", "Zr -1.849 -2.345 -3.664", "Zr -1.849 -2.345 3.664"]}, "P on the Si site 4c (number 2)": {"place in the crystal, Å": [-1.844, 3.714, -0.916], "nearest atoms, from there": ["P 0 0 0", "Si -1.873 0.007 -1.859", "Si 1.873 0.007 -1.859", "Si 1.873 0.007 1.859", "Si -1.873 0.007 1.859", "Zr 0 2.116 -1.808", "Zr 0 2.116 1.808", "Zr -1.823 -2.11 0", "Zr 1.823 -2.11 0", "Si 0 -2.972 -1.841", "Si 0 -2.972 1.841", "Si -1.852 2.973 0", "Si 1.852 2.973 0", "Si 0 -0.004 -3.659", "Si 0 -0.004 3.659", "Si -3.684 0.001 0", "Si 3.684 0.001 0", "Si 0 -4.49 0", "Zr 1.843 -2.139 -3.664", "Zr -1.843 -2.139 -3.664", "Zr 1.843 -2.139 3.664", "Zr -1.843 -2.139 3.664", "Zr -3.687 2.145 1.832", "Zr -3.687 2.145 -1.832", "Zr 3.687 2.145 -1.832", "Zr 3.687 2.145 1.832"]}, "P on one of Si's sites, near Si on the Zr site": {"place of the site that lost its atom, Å": [-3.689, 1.575, -0.916], "nearest atoms, from there": ["Si 0.154 0.593 0", "Si 1.697 -0.738 -1.727", "Si 1.697 -0.738 1.727", "Si -1.751 -0.779 1.774", "Si -1.751 -0.779 -1.774", "Si -1.866 2.129 0", "Si 0.009 2.199 -1.898", "Si 0.009 2.199 1.898", "Si -1.836 -2.323 0", "Si 1.939 2.238 0", "P 1.856 -2.311 0", "Zr 0.021 -3.166 -1.81", "Zr 0.021 -3.166 1.81", "Zr -0.009 0.01 -3.68", "Zr -0.009 0.01 3.68", "Zr 3.681 0.011 0", "Zr -3.697 -0.007 0", "Si 1.853 2.146 -3.672", "Si 1.853 2.146 3.672", "Si -1.856 2.137 3.678", "Si -1.856 2.137 -3.678", "Si -3.695 2.136 1.84", "Si -3.695 2.136 -1.84", "Si 3.698 2.154 -1.838", "Si 3.698 2.154 1.838", "Si 1.852 -2.296 3.619", "Si 1.852 -2.296 -3.619", "Zr 3.683 -3.172 1.804", "Zr 3.683 -3.172 -1.804"]}}, "run_times": ["r²SCAN relaxation of the perfect crystal in our DFT code (6 atoms): 23 s on 8 vCPUs (AMD EPYC).", "r²SCAN relaxations from several starts, without symmetry, in our DFT code, 6 runs (72 to 73 atoms): 368 to 1,669 s each on 16 vCPUs (AMD EPYC, Intel Xeon, Intel Xeon 6975P-C).", "r²SCAN relaxation in our DFT code, 7 runs (216 to 217 atoms): 188 to 1,136 s each on 16 vCPUs (AMD EPYC, AMD EPYC 9755, Intel Xeon, Intel Xeon 6975P-C).", "r²SCAN search for lower electronic states in our DFT code, 5 runs (72 to 73 atoms): 355 to 918 s each on 16 vCPUs (AMD EPYC, AMD EPYC 9755, Intel Xeon, Intel Xeon Platinum 8488C).", "PBEsol stresses of the perfect crystal, for its volume, in our DFT code (6 atoms): 41 s on 8 vCPUs (AMD EPYC).", "PBEsol search for lower electronic states in our DFT code, 5 runs (72 to 73 atoms): 207 to 301 s each on 16 vCPUs (AMD EPYC, Intel Xeon, Intel Xeon 6975P-C).", "RPBE stresses of the perfect crystal, for its volume, in our DFT code (6 atoms): 40 s on 8 vCPUs (AMD EPYC).", "RPBE search for lower electronic states in our DFT code, 5 runs (72 to 73 atoms): 161 to 581 s each on 16 vCPUs (AMD EPYC, Intel Xeon, Intel Xeon 6975P-C).", "r²SCAN residual resistivity in our DFT code, 13 runs (72 to 217 atoms): 86 to 1,250 s each on 16 vCPUs (AMD EPYC, AMD EPYC 9755, Intel Xeon, Intel Xeon 6975P-C).", "PBEsol residual resistivity in our DFT code, 5 runs (216 to 217 atoms): 277 to 740 s each on 16 vCPUs (AMD EPYC, AMD EPYC 9R45, Intel Xeon 6975P-C).", "RPBE residual resistivity in our DFT code, 5 runs (216 to 217 atoms): 283 to 873 s each on 16 vCPUs (AMD EPYC, Intel Xeon).", "LAK stresses of the perfect crystal, for its volume, in our DFT code (6 atoms): 53 s on 8 vCPUs (AMD EPYC).", "LAK residual resistivity in our DFT code, 5 runs (216 to 217 atoms): 358 to 1,169 s each on 16 vCPUs (AMD EPYC, Intel Xeon, Intel Xeon 6975P-C).", "r²SCAN single point on the perfect supercell in our DFT code, 2 runs (72 to 216 atoms): 11 to 47 s each on 16 vCPUs (AMD EPYC).", "PBEsol single point on the perfect supercell in our DFT code (216 atoms): 28 s on 16 vCPUs (AMD EPYC).", "RPBE single point on the perfect supercell in our DFT code (216 atoms): 35 s on 16 vCPUs (AMD EPYC).", "r²SCAN stresses of the perfect crystal, for its volume, in our DFT code (6 atoms): 48 s on 8 vCPUs (AMD EPYC)."]}